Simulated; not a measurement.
{"property": "adsorption energy", "adsorbate": "CO", "adsorbate_name": "carbon monoxide", "adsorbate_formula": "CO", "surface": "bare Ru(0001)", "series": ["Adsorption of light diatomic gases on bare Ru(0001), changing the molecule", "Adsorption of CO on the close-packed faces of bare metals, changing the metal", "Adsorption of CO on the metals, nitrides and oxides that meet in selective deposition, changing the surface", "Adsorption of CO on Ru(0001), changing how the surface is ended"], "definition": "The energy of the slab with one adsorbate, less those of the relaxed clean slab and the free adsorbate, so that a negative one means binding. It has no zero-point, thermal or spin–orbit term.", "method": "Plane-wave PAW DFT, with a dipole correction and Gaussian smearing of 0.2 eV, extrapolated to none. r²SCAN+rVV10 relaxed the slabs at a cutoff of 570 eV with a shifted 2×2 mesh, and their energies are single points with a shifted 3×3 mesh. rev-vdW-DF2, vdW-DF2 and RPBE each relaxed the lowest structure and its references again, with no search of its own (so a looser form may be lower in it) and with the slab scaled to its own lattice, at 510 eV (570 for vdW-DF2). The free adsorbate is in a box, at Γ with 0.01 eV of smearing. The DFT code's cutoffs are the middle of a smooth edge, and its single points have its search for lower electronic states. The slab's runs have no spin.", "slab": "The slab was cut from the bulk crystal, with 4 atomic layers. The lowest 2 are held at the bulk's places. Its cell has 64 Ru, and one adsorbate on one side, which is 0.99 per nm².", "search": "The learned potential PET-MAD with D3 and another learned potential proposed poses from 208 starts and 24 further moves. DFT took a few steps in 10 trials, and went on to relax 4. The search was for the whole molecule, and didn't look for its reactions, whose products may lie much lower. Starts were put in contact, so a barrier may lie between the gas and a structure here.", "known_errors": "Against 21 measured energies of atoms, CH₃, CO and NO on late transition metals, most at a higher coverage than ours, r²SCAN+rVV10 failed our check. It missed them by 0.55 eV on average (23% of their mean), always binding too strongly, and changes between like cases by 0.14 eV (38%). The other methods' errors in the energies were 20% in rev-vdW-DF2, 8% in vdW-DF2 and 8% in RPBE. For CO and NO alone r²SCAN+rVV10's error was 51%, and it put CO on another site on 4 of 5 metals where it is measured on top. Against the RPA on its own structures, on Cu, Ru, Mo and TiN, r²SCAN+rVV10 bound molecules more strongly by 0.42 eV on average (44%, in 38 cases), and atoms and radicals by 0.45 eV (12%, in 17). rev-vdW-DF2 did so by 21% and 13%. In 70 random cases, two searches that were at least as thorough as this one differed by over 0.05 eV in five (by up to 1.2 eV, or about 50%), and in a sixth only one of them found a minimum with the molecule whole. So a lower structure is missed in a few per cent or more. In 25 cases, 1.3 to 2 times the area moved the energy by 0.02 eV on average (1%), and 0.19 at most. On ten metallic faces two more held layers moved CO's and O's energies by 0.06 eV on average (2%), and by 0.13 at most.", "adsorption_energy_eV": {"r²SCAN+rVV10": -2.21, "rev-vdW-DF2": -2.03, "vdW-DF2": -1.57, "RPBE": -1.68}, "agreement": "The 4 functionals agree on the sign. They span 0.64 eV, or 29% of r²SCAN+rVV10's value.", "log10_of_the_desorption_rate_per_s": {"about": "Only an estimate, which takes the binding energy for the barrier. Its prefactor of 1e15 per second is assumed, and could be off by two or three powers of ten. Each 0.1 eV of error in the energy is about another, and r²SCAN+rVV10 mostly binds too strongly, so the true rate is probably higher, and may lie outside the range. A reaction may come first.", "150 °C": {"r²SCAN+rVV10": -11, "range_over_the_functionals": [-11, -4]}, "300 °C": {"r²SCAN+rVV10": -4, "range_over_the_functionals": [-4, 1]}}, "in_r²SCAN+rVV10": {"geometry": {"about": "A bond here is a distance within 0.4 Å of the sum of two covalent radii, or 0.3 Å with H.", "binding": "Its C is bonded to 1 Ru of the surface.", "bonds_to_the_surface": {"adsorbate C to surface Ru": {"ang": [1.88], "bond_index_ICOBI": [1.0]}}, "height_of_its_lowest_C_over_the_outermost_Ru_ang": 2.0, "its_most_changed_bonds_free_and_adsorbed_ang": {"C–O": [[1.126, 1.151]]}, "largest_move_in_the_slab_but_for_H_ang": {"Ru": 0.13}, "shortest_distance_to_its_periodic_images_ang": 10.79}, "parts_of_the_energy_eV": {"straining_the_slab": 0.15, "straining_the_adsorbate": 0.04, "joining_the_two_in_those_shapes": -2.4}, "rVV10's_term_within_the_whole_eV": -0.15, "bader_charges_e": {"net_on_the_adsorbate's_atoms": -0.25, "at_its_closest_bonds_before_and_after": {"adsorbate C": [1.21, 0.93], "surface Ru": [-0.06, 0.09]}}, "dipole_of_the_free_adsorbate_debye": 0.18, "work_function_clean_and_covered_eV": [5.15, 5.34], "d_band_centre_of_the_clean_site_from_the_fermi_level_eV": {"Ru": -1.59}, "vibrations": {"about": "Harmonic and unscaled. The slab is fixed. Modes against the surface are rough, and those under 100 cm⁻¹ aren't listed.", "free_per_cm": [2196], "adsorbed_per_cm": [2007, 441, 427, 426], "change_of_zero_point_energy_on_adsorption_eV": 0.07}, "other_relaxed_structures": [{"binding": "Its C is bonded to 3 Ru of the surface, in a hollow with an atom of the next layer beneath it.", "closest_bonds": ["adsorbate C to surface Ru, 2.07 Å", "adsorbate C to surface Ru, 2.12 Å"], "energy_from_the_same_zero_eV": -2.1}], "structure": {"about": "In Å, from the slab's nearest atom, with z along the outward normal.", "cell_ang": [[10.788, 0.0, 0.0], [-5.394, 9.343, 0.0], [0.0, 0.0, 23.0]], "adsorbate": ["C 0.00 0.00 1.88", "O 0.00 0.00 3.03"], "nearest_atoms_of_the_slab": ["Ru 0.00 0.00 0.00", "Ru -2.71 0.00 -0.14", "Ru -1.36 2.35 -0.14", "Ru -1.35 -2.36 -0.13", "Ru 1.35 -2.35 -0.14", "Ru 2.72 0.00 -0.14", "Ru 1.36 2.35 -0.13", "Ru -1.35 0.78 -2.20", "Ru 0.00 -1.56 -2.20", "Ru 1.36 0.78 -2.20"]}}, "as_the_other_functionals_relaxed_it": {"rev-vdW-DF2": {"lattice_longer_by_percent": 0.5, "bond_from_its_C_to_Ru_ang": 1.89}, "vdW-DF2": {"lattice_longer_by_percent": 3.6, "bond_from_its_C_to_Ru_ang": 1.92}, "RPBE": {"lattice_longer_by_percent": 1.4, "bond_from_its_C_to_Ru_ang": 1.89}}, "orbital_levels_from_the_vacuum_eV": {"about": "An empty level within 1.2 eV of the vacuum is left out.", "r²SCAN+rVV10": {"free_adsorbate": {"highest_filled": -9.43, "lowest_empty": -1.61}}}, "runs_below": "They are those on the slab with its adsorbate, and any that ran out of memory. The references' had like inputs, and are left out with their warnings. The first steps were stopped after six on purpose, which the DFT code can call a failure.", "run_times": ["relaxations with a learned potential, and not DFT (66 atoms): 14 s on one shared H100.", "search for poses with the learned potential PET-MAD-S 1.6.0 and D3 (66 atoms): 451 s on 16 vCPUs (AMD EPYC).", "r²SCAN+rVV10 first steps from several poses in the DFT code, 3 runs (66 atoms): 292 to 695 s each on 8 vCPUs (AMD EPYC).", "r²SCAN+rVV10 relaxation, 2 runs (66 atoms): 174 to 274 s each on 8 vCPUs (AMD EPYC).", "r²SCAN+rVV10 forces at displaced structures, for vibrations, in the DFT code (66 atoms): 1,009 s on 8 vCPUs (AMD EPYC).", "r²SCAN+rVV10 single point, 2 runs (66 atoms): 523 to 742 s each on 8 vCPUs (AMD EPYC).", "rev-vdW-DF2 relaxation (66 atoms): 312 s on 8 vCPUs (AMD EPYC).", "rev-vdW-DF2 single point (66 atoms): 117 s on 8 vCPUs (AMD EPYC).", "vdW-DF2 relaxation (66 atoms): 389 s on 8 vCPUs (Intel Xeon).", "vdW-DF2 single point (66 atoms): 146 s on 8 vCPUs (AMD EPYC).", "RPBE relaxation (66 atoms): 122 s on 8 vCPUs (AMD EPYC).", "RPBE single point (66 atoms): 98 s on 8 vCPUs (AMD EPYC)."]}